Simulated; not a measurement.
{"formula": "ScCrO4", "space_group": "C222_1", "property": "effective masses", "method": {"name": "r²SCAN+U without spin–orbit coupling or phonons, as the bare bands' conductivity masses, averaged over each edge's carriers at 300 K", "program": "The DFT code and BoltzTraP2 26.3.1"}, "notes": ["A carrier's mass is the harmonic mean over directions.", "The distance to the next band is the least at one k-point, among the states within 0.1 eV of the edge.", "A density-of-states mass is that of one band with both spins which would hold as many carriers.", "The moments are held in their order, which a real crystal may have lost at 300 K. Another order, even of nearly the same energy, can halve or double a heavy mass.", "These masses can depend strongly on the U, and with the same U two codes differed by a quarter in one of our tests. Real carriers in such a crystal may hop as small polarons, which are left out.", "Coordinates of k are in the reciprocal axes of the conventional cell.", "The remaining notes are on the crystal's structure and ground state.", "r²SCAN+U can choose the wrong magnetic order, or give one to a crystal that really has none.", "With a U, an order of the d orbitals can distort a crystal far more than it really does."], "caution": "Some of these results are doubtful; see the notes after them.", "values": {"electron_mass_mₑ": 2.6, "electron_masses_by_direction_mₑ": {"along a": 1.9, "along c": 2.0, "along b": 6.2}, "electron_density_of_states_mass_mₑ": 1.7, "effective_density_of_conduction_states_at_300_K_per_cm3": 5.3e+19, "conduction_bottom_at": "Γ", "distance_to_the_next_conduction_band_of_its_spin_eV": 0.48, "distance_to_the_conduction_bottom_of_the_other_spin_eV": 1.05, "hole_mass_mₑ": 4.7, "hole_masses_by_direction_mₑ": {"along a": 3.3, "along c": 5.3, "along b": 6.9}, "hole_density_of_states_mass_mₑ": 5.6, "effective_density_of_valence_states_at_300_K_per_cm3": 3.3e+20, "valence_top_at": "zone-boundary point k = (0.5, 0.5, 0)", "distance_to_the_next_valence_band_of_its_spin_eV": 0.05, "distance_to_the_valence_top_of_the_other_spin_eV": 2.11}, "structure": {"cell": {"a": 5.645, "b": 8.278, "c": 6.522}, "sites": [["Sc", "4a", 0.0019, 0, 0], ["Cr", "4b", 0, 0.3612, 0.25], ["O", "8c", 0.0029, 0.2524, 0.0388], ["O", "8c", 0.2391, 0.0232, 0.7479]], "relaxed_in": "r²SCAN+U (U = 1 eV on Cr)", "starting_structure": "a calculated one from the Alexandria database"}, "ground_state": {"method": "r²SCAN+U", "program": "dft", "energy_above_hull_meV_per_atom": 85, "magnetic_order": "ferromagnetic", "kind_of_order_is_decided_in_this_method": false}, "notes_on_the_results": {"notes": ["The gap of these bands, 0.21 eV, is well under HSE06's, 1.79, but HSE06 can overstate the gaps of such compounds, so either may be the nearer.", "The real crystal may be a metal, without these band edges.", "The remaining notes are on the crystal's structure and ground state.", "The crystal's structure is within 0.1 Å of space group Cmcm.", "The crystal's relaxation began in space group Cmcm with 12 atoms in the primitive cell, and didn't keep that symmetry.", "Another structure of this formula, one built by analogy with a form of ScVO₄, in space group I4_1/amd, lies 27 meV per atom below the crystal.", "The magnetic order is undecided, since the lowest states are too close to rank with confidence.", "The gap depends on the order: in r²SCAN+U and on the same k-points, another state, with opposed spins and no net moment, has a gap that is 0.21 eV wider.", "In our tests on oxides of tetravalent or pentavalent Cr, so narrow a gap in r²SCAN with a U was typically a quarter of HSE06's. So it may be several times too narrow, though the only one that we could set against measurement was too wide."], "on_the_method": {"known_error": "We have no test on magnets or on bands as narrow as its holes', whose masses depend strongly on the functional and the U, and whose real carriers often hop as small polarons."}}, "run_times": {"this_property": ["r²SCAN+U single point with band energies, 6 runs (12 atoms, 480 k-points, spin-polarised): from 19 s (bands at 1 k-point) to 41 s (bands at 320 k-points) on 16 vCPUs (AMD EPYC), summing to 3.2 min.", "BoltzTraP2, band interpolation and Boltzmann transport (12 atoms, 4 bands, 495 irreducible k-points): 6 s on 4 vCPUs (AMD EPYC).", "Together these used 52 vCPU-minutes."]}}